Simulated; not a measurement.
{"step": "RhCl(PF3)2* + Si* → Rh(PF3)2* + SiCl*", "face": "MnP-type RhSi(011)", "about": "Part of a network of reactions for the thermal atomic layer deposition of RhSi on itself. The slab was cut from the crystal at rev-vdW-DF2's lattice (a = 5.570, b = 3.107, c = 6.393 Å), and is 7.0 Å thick, with its lowest 50% of atoms held and Si outermost. In rev-vdW-DF2 it had the lowest surface energy of 38 endings of 9 low-index faces that aren't polar, each in its smallest cell, at chemical potentials midway between those of the film's equilibria with its two neighbouring solids. In rev-vdW-DF2's tests of this slab with Cl, CO and an adatom, a finer k-mesh than the energies' moved an energy of adsorption by up to 0.02 eV (1.2%), and more held layers by 0.05 eV (3.8%), where the percentages are of those energies' mean size. The film is taken to be this form of the crystal, though it may grow in another, or be amorphous.", "method": "Plane-wave PAW DFT in our DFT code. rev-vdW-DF2 made the structures and vibrations, from starts that learned potentials proposed, and r²SCAN+rVV10, optB88-vdW and RPBE are single points on those structures. optB88-vdW is close kin to rev-vdW-DF2, so their agreement shows little, and RPBE has no dispersion, so it binds large fragments too weakly. A star marks what is adsorbed. Each fragment is alone in its cell on a clean face, where a film that grows is crowded and rough. Energies are electronic, with no zero-point energy unless they say so. The slab is Rh48Si48, with its lowest 48 atoms held, in a cell of 1.58 nm² by 25 Å, with a dipole correction. Its k-mesh is 2×2 shifted for structures and 2×2 shifted for energies, which are extrapolated from a Gaussian smearing of 0.2 eV. Each energy had a search for lower electronic states. rev-vdW-DF2's also tested for a magnet, and the other methods have spin only where it found one. Wavenumbers are with the slab held still, so by the reduced mass the stretch of a bond to one of its atoms is too low, by up to about half where that atom is much the lighter. Reactants and products are each at their lowest found, and apart, from runs that aren't among those timed here. For a metal complex that any cycle doses, a whole silane, H2, O2, O3 and N2O, that is only among the forms in which it lands from the gas. Atoms count as bonded within 1.22 times the sum of their covalent radii plus 0.1 Å, and hollows of different stacking aren't told apart.", "search": "The learned potential PET-MAD began 18 scans and 40 guesses with the bonds half made, and refined the lowest, which it also tried at 24 other places. Another learned potential climbed from 32 copies of the lowest tops. DFT tried 3 of the lowest paths, and a lower one may exist. Moves between sites and conformers are taken to be faster than the step. One calculator jumped between all these structures, which is the likely cause of any warning on its trajectory's energy.", "known_errors": ["Against 15 barriers of small molecules on Ru, Rh, Ir and NiAl, derived from measurements (three are those of functionals that match molecular beams, one of them RPBE), the mean absolute error was 0.41 eV (46% of the mean size) in rev-vdW-DF2, 0.50 (55%) in r²SCAN+rVV10, 0.35 (39%) in optB88-vdW and 0.16 (18%) in RPBE. On average rev-vdW-DF2 put the 7 from the gas 0.56 eV (77%) too low, the 5 splittings on the surface 0.29 eV (31%) too low and the 3 recombinations 0.28 eV (22%) too high. In rev-vdW-DF2, 29 differences between them of over 0.2 eV (0.87 on average) were 58% off, and 86% had the right sign. So rev-vdW-DF2 missed our pass mark (0.2 eV and 25%, with differences under 50% off and 85% right in sign). RPBE met it. Trends between faces are barely tested. No measured case had a halogen, a precursor or a large ligand, or was on Mo or a silicide.", "In all 26 whole reactions that were checked against tabulated enthalpies (of metal halides, carbonyls and RuO₄), all four methods put the way from the gaseous precursor to the film too far uphill, by a mean 1.6 to 1.9 eV a molecule (47% to 57% of the mean size). Their spread doesn't show this error, and how it's shared among the steps is unknown.", "A random 162 steps were searched again on PET-MAD alone, about three times as hard and from another seed. In rev-vdW-DF2 its top was over 0.1 eV lower (about 14% of a typical barrier) in 24, and that much higher in 11. Only 10 of the lower ones were converged saddles that lead to the products, and those were at most 0.5 eV lower.", "As a test of the program alone, VASP made r²SCAN+rVV10 single points on the same structures for 1099 steps of smaller fragments without spin. Its barriers differed from our DFT code's by a mean 0.004 eV (0.6% of their mean size), and by at most 0.03."], "outcome": "The top is a saddle that was converged on DFT's forces, with a negative curvature along its mode. DFT relaxations from its two sides gave the structures before and after it. Those could stop at 0.05 eV/Å, so either may be a shelf and no true minimum.", "top_above_the_reactants_eV": {"rev-vdW-DF2": 0.36, "r²SCAN+rVV10": 0.47, "optB88-vdW": 0.4, "RPBE": 0.47, "range": "0.11 eV, 26% of their mean size (0.11 eV without RPBE)"}, "reaction_energy_eV": {"rev-vdW-DF2": -0.24, "r²SCAN+rVV10": -0.24, "optB88-vdW": -0.19, "RPBE": -0.13, "range": "0.11 eV, 55% of their mean size (0.05 eV without RPBE)", "signs": "agree"}, "rates": {"about": "By transition-state theory, at kT/h over the highest in free energy of the top and the two sides, with no tunnelling, diffusion or count of equivalent paths. Where two fragments meet, a constant is per site, and is to be multiplied by both coverages. The adsorbate's atoms vibrate harmonically on a rigid slab, with imaginary modes and those under 50 cm⁻¹ raised to that, which understates the entropy of what is loosely bound.", "°C": [200, 300, 400], "forward": {"rev-vdW-DF2_zero_point_change_to_the_top_eV": -0.01, "rev-vdW-DF2_prefactor_over_the_top_at_300_°C_per_s": "4.4e+12", "log10_rate_constant_per_s": {"rev-vdW-DF2": [9.0, 9.6, 10.1], "r²SCAN+rVV10": [7.8, 8.7, 9.3], "optB88-vdW": [8.5, 9.3, 9.8], "RPBE": [7.7, 8.6, 9.2], "range": [1.3, 1.0, 0.9], "range_without_RPBE": [1.2, 0.9, 0.8]}}, "backward": {"rev-vdW-DF2_zero_point_change_to_the_top_eV": -0.02, "rev-vdW-DF2_prefactor_over_the_top_at_300_°C_per_s": "3.7e+12", "log10_rate_constant_per_s": {"rev-vdW-DF2": [6.4, 7.5, 8.3], "r²SCAN+rVV10": [5.3, 6.6, 7.5], "optB88-vdW": [6.6, 7.6, 8.4], "RPBE": [6.3, 7.4, 8.2], "range": [1.3, 1.0, 0.9], "range_without_RPBE": [1.3, 1.0, 0.9]}}}, "in_rev-vdW-DF2": {"apart": {"RhCl(PF3)2*": "Rh to 2 Rh and 2 Si; Cl to 1 Si", "Si*": "Si to 4 Rh and 2 Si", "Rh(PF3)2*": "Rh to 4 Rh and 2 Si", "SiCl*": "Si to 3 Rh and 2 Si"}, "along_the_path": {"before": {"eV_against_the_top_on_the_structures_mesh": -0.52, "parting_Rh1–Cl2_Å": 2.62, "forming_Cl2–Si11_Å": 3.94, "bonded": "Rh to 2 Rh and 2 Si; Cl to 1 Si; Si to 3 Rh and 2 Si"}, "top": {"eV_against_the_top_on_the_structures_mesh": 0.0, "parting_Rh1–Cl2_Å": 2.55, "forming_Cl2–Si11_Å": 2.71, "bonded": "Rh to 2 Rh and 2 Si; Si to 3 Rh and 2 Si"}, "after": {"eV_against_the_top_on_the_structures_mesh": -0.39, "parting_Rh1–Cl2_Å": 4.12, "forming_Cl2–Si11_Å": 2.08, "bonded": "Rh to 2 Rh and 2 Si; Si to 3 Rh and 2 Si"}}, "at_the_top": {"bonds_to_the_slab_Å": {"Rh1–Si(s)": [2.36, 2.48], "Rh1–Rh(s)": [2.77, 2.91], "Si11–Rh(s)": [2.44, 2.55, 2.71], "Si11–Si(s)": [2.57, 2.69]}, "own_bonds_Å": {"Rh1–Cl2": 2.55, "Rh1–P4": 2.2, "F3–P4": 1.58, "P4–F5": 1.58, "P4–F6": 1.58, "Rh1–P8": 2.23, "F7–P8": 1.57, "P8–F9": 1.58, "P8–F10": 1.58, "Cl2–Si11": 2.71}, "bader_charge_e": -0.23, "bader_charges_e": {"Rh1": -0.3, "Cl2": -0.53, "F3": -0.81, "P4": 2.42, "F5": -0.79, "F6": -0.81, "F7": -0.78, "P8": 2.44, "F9": -0.8, "F10": -0.8, "Si11": 0.51}, "work_function_eV": {"clean": 4.84, "with_it": 5.18}, "d_band_centre_of_the_bonded_atoms_when_clean_eV": -2.06, "largest_move_of_a_slab_atom_Å": 0.21, "wavenumbers_cm-1": "74i 25 27 36 40 45 53 76 98 114 127 142 165 172 178 190 206 233 250 272 280 338 345 346 358 474 487 787 808 812 819 835 845", "structure_Å": "Rh1 0.00 0.00 1.77; Cl2 -1.74 -1.58 2.75; F3 2.36 -2.17 2.61; P4 1.82 -0.69 2.80; F5 1.87 -0.66 4.38; F6 3.18 0.06 2.54; F7 -1.11 1.38 4.49; P8 -0.54 1.73 3.07; F9 -1.65 2.77 2.65; F10 0.58 2.75 3.51; Si11 -3.41 -0.40 0.97; Rh(s) 1.17 -0.56 -0.83; Rh(s) -1.50 0.37 -0.54; Si(s) -0.68 -1.80 0.20; Si(s) 0.60 1.59 0.13; Si(s) -3.67 0.07 -1.54; Rh(s) -3.00 -2.15 -0.67; Rh(s) -5.58 -1.10 -0.49; Si(s) -5.38 1.22 0.12"}}, "notes_on_the_results": {"doubts": ["The minimum just before the top, with the reactants side by side, lies 0.14 eV below them apart, so the barrier from there is that much higher."]}, "run_times": ["a search for a fragment's poses with the learned potential PET-MAD (106 atoms): 1,248 s on 16 vCPUs (AMD EPYC).", "a search for a step's saddles with the learned potential PET-MAD (107 atoms): 1,610 s on 16 vCPUs (Intel Xeon).", "rev-vdW-DF2 search for a saddle and its ends in our DFT code, with the learned potential PET-MAD choosing the steps, 2 runs (107 atoms): 698 to 2,114 s each on 16 vCPUs (AMD EPYC, Intel Xeon).", "rev-vdW-DF2 relaxation of a slab in our DFT code (96 atoms): 34 s on 16 vCPUs (AMD EPYC).", "rev-vdW-DF2 single point on a slab in our DFT code, with a search for lower electronic states, 3 runs (96 to 107 atoms): 30 to 259 s each on 16 vCPUs (AMD EPYC).", "r²SCAN+rVV10 single point on a slab in our DFT code, with a search for lower electronic states, 2 runs (96 to 107 atoms): 138 to 162 s each on 16 vCPUs (AMD EPYC).", "optB88-vdW single point on a slab in our DFT code, with a search for lower electronic states, 2 runs (96 to 107 atoms): 26 to 40 s each on 16 vCPUs (AMD EPYC).", "RPBE single point on a slab in our DFT code, with a search for lower electronic states, 2 runs (96 to 107 atoms): 19 to 33 s each on 16 vCPUs (AMD EPYC).", "searches for saddles and their ends with a learned potential, and not DFT (107 atoms): 36 s on one shared H100.", "rev-vdW-DF2 force constants of an adsorbate by finite differences in our DFT code, 2 runs (107 atoms): 482 to 745 s each on 16 vCPUs (AMD EPYC)."]}